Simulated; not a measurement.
{"property": "migration barrier, by several methods", "host": "BN", "host_structure": "hexagonal", "defect": "interstitial O", "charge": 0, "unpaired_electrons": 0, "definition": "The highest point of the lowest path that was found on which the guest can travel without end in at least one direction, counted from the defect's lowest form (a form is a relaxed local minimum), at a fixed charge and spin. As for diffusion in equilibrium, the path needn't pass through that form, though a guest that starts there has to get out of it first. The guest may take a host atom's site while that atom stays beside it (within 3.3 Å for the lowest form, unless the path has a lower one, and about 4.7 Å on the way, or 0.3 Å more in the larger cell). It leaves out the energy to form the defect, and any trapping at others. That path is r²SCAN's, for travel within the (0 0 1) plane. A rough first look in r²SCAN tried the charges +2, 0 and −2, and set aside +2, for which it had no lowest form that held its carriers. This one was taken as the lowest of the rest over part of the gap. It needn't be the stable one at a given Fermi level.", "in_every_method": "The structures are r²SCAN's, in fixed supercells on the host's measured lattice (Wyckoff, Crystal Structures, volume 1, 1963), and the other methods' values are at those. A method shares the doubts of those that it builds on. There is no zero-point, thermal or spin–orbit term, and the two functionals have no added dispersion term. The values are for supercells with no spin polarisation, and a state with opposite moments on two parts of the defect can be lower.", "check_against_measurements": "Only the two functionals were set against measurements of anything like this defect. The search can miss a lower form or path, which no later method would mend, and a measured barrier can include trapping or be along a harder direction.", "methods": [{"method": "r²SCAN", "program": "dft", "how": "Plane-wave PAW DFT, on the host's measured lattice (Wyckoff, Crystal Structures, volume 1, 1963), with the supercell fixed and all atoms free, but for one far atom in each layer, whose two coordinates along the layer were fixed to keep the layers in register. Forms were relaxed from many starts and joined by climbing-image elastic bands, in r²SCAN at 420 eV, in 128 sites with one mean-value k-point. The search then went on from its low forms and hops in 432 sites with the Γ point. In all it took 80 relaxations and 51 bands in r²SCAN. r²SCAN's barrier is from single points on the deciding structures, at 520 eV with one mean-value k-point. Those runs were made earlier, and aren't among the times below.", "known_error": "It missed 10 loosely measured barriers of interstitials, most in nitrides, by 0.43 eV on average (at worst 1.15 too low).", "barrier_eV": 0.59}, {"method": "HSE06", "program": "dft", "how": "r²SCAN's value, plus the change from r²SCAN to HSE06 in self-consistent single points, in 128 sites at 520 eV with one mean-value k-point.", "known_error": "With its own structures it did about as well as r²SCAN on those.", "barrier_eV": 0.87}, {"method": "RPA+ on r²SCAN's orbitals", "program": "dft", "how": "r²SCAN's value, plus the change from r²SCAN to exact exchange with random-phase correlation and a local short-range correction, evaluated once on r²SCAN's orbitals. That is for the whole cell of 128 sites at 500 eV, without the cores' correlation, at the one k-point (½, ½, 0).", "known_error": "It wasn't checked on this sort of defect, and was no nearer than r²SCAN to other guests' measured barriers. Another k-point moved its change by up to 0.24 eV in a test with a small gap, and by 0.03 or less in four others.", "barrier_eV": 0.76, "each_run_with_its_scf": ["15.1 minutes on 32 vCPUs, with 20 GiB", "14.5 minutes on 32 vCPUs, with 20 GiB"]}, {"method": "RPA+ on HSE06's orbitals", "program": "dft", "how": "HSE06's value, plus the change from HSE06 to exact exchange with random-phase correlation and a local short-range correction, evaluated once on HSE06's orbitals. That is for the whole cell of 128 sites at 500 eV, without the cores' correlation, at the one k-point (½, ½, 0).", "known_error": "It wasn't checked on this sort of defect, and was no nearer than r²SCAN to other guests' measured barriers. Other k-points moved its change by up to 0.05 eV in five hops in Si and Ge.", "barrier_eV": 0.79, "each_run_with_its_scf": ["17.2 minutes on 32 vCPUs, with 24 GiB", "19.6 minutes on 32 vCPUs, with 24 GiB"]}, {"method": "CCSD(T) embedded in RPA+", "program": "dft", "how": "The value in RPA+ on HSE06's orbitals, plus the change when coupled cluster with singles, doubles and perturbative triples replaces it for 54 electrons on and around 1 O, 10 B and 6 N, in the same cell and at the same k-point. It keeps about 8 to 11 virtual natural orbitals for each occupied one, with an MP2 correction for more. The rest of the crystal stays in RPA+.", "known_error": "It wasn't checked on this sort of defect, and was no nearer than r²SCAN to other guests' measured barriers. A larger region or more virtual orbitals moved it by up to 0.03 eV in five simple closed-shell hops.", "barrier_eV": 0.86, "each_run_with_its_scf_and_rpa": ["46.7 minutes on 32 vCPUs, with 33 GiB", "59.2 minutes on 32 vCPUs, with 33 GiB"]}], "warnings_in_those_runs": {"correlation_precision": "With these settings, the correlated method runs partly below double precision."}, "structures": {"about": "r²SCAN's places in the smaller cell, in Å, of the atoms near the change, at the minimum and then at the saddle, where like atoms are paired by nearness. The saddle needn't lie beside the minimum, so the arrows needn't show a single hop, and an atom's periodic image may be nearer to the guest than the place that is shown. A star marks CCSD(T)'s region.", "unit_cell_ang": [[2.504, 0.0, 0.0], [-1.252, 2.169, 0.0], [0.0, 0.0, 6.661]], "supercell_ang": [[10.016, 0.0, 0.0], [-5.008, 8.674, 0.0], [0.0, 0.0, 13.322]], "atoms": ["O* 0.00 0.00 0.00 → -0.17 -0.10 0.45", "B* 0.45 0.26 2.28 → 0.45 0.26 1.90", "N* 1.71 -0.46 2.26 → 1.72 -0.47 2.11", "N* 0.45 1.71 2.27 → 0.45 1.72 2.11", "N* -0.81 -0.47 2.34 → -0.83 -0.48 2.21", "B* -0.84 -0.49 -1.10 → -0.80 -0.46 -1.00", "N* 0.50 0.29 -1.41 → 0.48 0.28 -1.30", "B* 0.46 1.77 -1.40 → 0.46 1.74 -1.28", "B* 1.76 -0.49 -1.40 → 1.74 -0.47 -1.28", "N* -2.08 0.26 -1.32 → -2.06 0.26 -1.21", "N* -0.81 -1.94 -1.32 → -0.80 -1.92 -1.21", "B* -0.80 2.43 2.20 → -0.79 2.43 2.14", "B* 1.70 -1.91 2.20 → 1.71 -1.90 2.14", "B* -0.80 -1.91 2.23 → -0.81 -1.94 2.18", "B* -2.05 0.26 2.23 → -2.09 0.27 2.18", "B* 1.70 2.43 2.19 → 1.70 2.43 2.13", "B* 2.96 0.26 2.19 → 2.95 0.26 2.13", "N -0.80 2.43 -1.34 → -0.80 2.43 -1.24", "N 1.70 -1.91 -1.34 → 1.71 -1.91 -1.24", "N 0.45 -2.63 2.18 → 0.45 -2.63 2.14", "N -2.05 1.70 2.18 → -2.05 1.70 2.15", "N 2.96 1.71 2.16 → 2.96 1.71 2.12", "B -2.07 1.69 -1.31 → -2.06 1.70 -1.23", "B 0.43 -2.64 -1.32 → 0.44 -2.63 -1.23", "N 0.45 0.26 5.48 → 0.45 0.26 5.45", "N 1.71 2.44 -1.38 → 1.71 2.44 -1.28", "N 2.97 0.26 -1.37 → 2.97 0.26 -1.28"]}, "run_times": ["r²SCAN single point, in the DFT code, 2 runs (129 atoms): 9 to 10 s each on 16 vCPUs (AMD EPYC).", "HSE06 single point, in the DFT code, 2 runs (129 atoms): 35 s each on 16 vCPUs (AMD EPYC).", "RPA+ single point on r²SCAN's orbitals, in the DFT code, 2 runs (129 atoms): 873 to 906 s each on 32 vCPUs (AMD EPYC).", "RPA+ single point on HSE06's orbitals, in the DFT code, 2 runs (129 atoms): 1,033 to 1,174 s each on 32 vCPUs (AMD EPYC).", "CCSD(T) within RPA+ single point on HSE06's orbitals, in the DFT code, 2 runs (129 atoms): 2,803 to 3,553 s each on 32 vCPUs (AMD EPYC)."]}